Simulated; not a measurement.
{"series": "Responses to fields and strains: GaN with n In on cation sites, in a cell of 48 formula units, as a film at +2% strain", "what_changes": "the number n", "about": "These values are gathered from the members' own records, and the series may have further members that aren't given here. A pair of members is compared in the methods that have both. The methods disagree on it if two put it in opposite orders, each by more than any stated margin, and it's otherwise too close to tell if one is within that margin. Signs are counted likewise. A percentage is null where the mean size is within the margin. Agreement between methods doesn't show that they're right.", "quantities": [{"quantity": "the wurtzite phase's static permittivity along c", "methods_and_checks": ["DFT, for one domain at 0 K, from structures that the learned potential PET-MAD proposed. Each functional has its own relaxations. Against measurements, the static permittivity of stress-free cells in r²SCAN+rVV10 had errors of +0 to +1% (2 values) in GaN."], "members": [{"member": "n = 0 (Ga48N48)", "r²SCAN+rVV10": 10.78, "r²SCAN": 10.85, "PBEsol": 11.48, "LDA": 10.97}, {"member": "n = 4 (Ga44In4N48)", "r²SCAN+rVV10": 11.15, "r²SCAN": 11.23, "PBEsol": 11.91, "LDA": 11.36}, {"member": "n = 8 (Ga40In8N48)", "r²SCAN+rVV10": 11.52, "r²SCAN": 11.6, "PBEsol": 12.36, "LDA": 11.76}, {"member": "n = 16 (Ga32In16N48)", "r²SCAN+rVV10": 12.27, "r²SCAN": 12.35, "PBEsol": 13.33, "LDA": 12.6}], "agreement": {"margin": 0.05, "all methods": {"on_each_member's_sign": {"agree": 4, "disagree": 0}, "on_each_pair's_order": {"agree": 6, "disagree": 0}}, "r²SCAN against r²SCAN+rVV10": {"on_each_member's_sign": {"agree": 4, "disagree": 0}, "on_each_pair's_order": {"agree": 6, "disagree": 0}, "mean_difference": 0.0775, "mean_absolute_difference_as_percent_of_the_mean_size": 0.7, "mean_absolute_difference_in_changes_between_members_as_percent_of_their_mean_size": 0.6}, "PBEsol against r²SCAN+rVV10": {"on_each_member's_sign": {"agree": 4, "disagree": 0}, "on_each_pair's_order": {"agree": 6, "disagree": 0}, "mean_difference": 0.84, "mean_absolute_difference_as_percent_of_the_mean_size": 7.3, "mean_absolute_difference_in_changes_between_members_as_percent_of_their_mean_size": 24.0}, "LDA against r²SCAN+rVV10": {"on_each_member's_sign": {"agree": 4, "disagree": 0}, "on_each_pair's_order": {"agree": 6, "disagree": 0}, "mean_difference": 0.243, "mean_absolute_difference_as_percent_of_the_mean_size": 2.1, "mean_absolute_difference_in_changes_between_members_as_percent_of_their_mean_size": 9.3}}}, {"quantity": "the wurtzite phase's e33, in C/m²", "methods_and_checks": ["DFT, for one domain at 0 K, from structures that the learned potential PET-MAD proposed. Each functional has its own relaxations. This quantity wasn't checked against measurements in GaN."], "members": [{"member": "n = 0 (Ga48N48)", "r²SCAN+rVV10": 1.02, "r²SCAN": 0.96, "PBEsol": 0.97, "LDA": 1.03}, {"member": "n = 4 (Ga44In4N48)", "r²SCAN+rVV10": 1.09, "r²SCAN": 1.02, "PBEsol": 1.03, "LDA": 1.09}, {"member": "n = 8 (Ga40In8N48)", "r²SCAN+rVV10": 1.15, "r²SCAN": 1.09, "PBEsol": 1.09, "LDA": 1.15}, {"member": "n = 16 (Ga32In16N48)", "r²SCAN+rVV10": 1.27, "r²SCAN": 1.2, "PBEsol": 1.19, "LDA": 1.25}], "agreement": {"margin": 0.015, "all methods": {"on_each_member's_sign": {"agree": 4, "disagree": 0}, "on_each_pair's_order": {"agree": 6, "disagree": 0}}, "r²SCAN against r²SCAN+rVV10": {"on_each_member's_sign": {"agree": 4, "disagree": 0}, "on_each_pair's_order": {"agree": 6, "disagree": 0}, "mean_difference": -0.065, "mean_absolute_difference_as_percent_of_the_mean_size": 5.7, "mean_absolute_difference_in_changes_between_members_as_percent_of_their_mean_size": 4.9}, "PBEsol against r²SCAN+rVV10": {"on_each_member's_sign": {"agree": 4, "disagree": 0}, "on_each_pair's_order": {"agree": 6, "disagree": 0}, "mean_difference": -0.0625, "mean_absolute_difference_as_percent_of_the_mean_size": 5.5, "mean_absolute_difference_in_changes_between_members_as_percent_of_their_mean_size": 11.1}, "LDA against r²SCAN+rVV10": {"on_each_member's_sign": {"agree": 4, "disagree": 0}, "on_each_pair's_order": {"agree": 6, "disagree": 0}, "mean_difference": -0.0025, "mean_absolute_difference_as_percent_of_the_mean_size": 0.7, "mean_absolute_difference_in_changes_between_members_as_percent_of_their_mean_size": 11.1}}}, {"quantity": "the wurtzite phase's d33 with its plane clamped, in pm/V", "methods_and_checks": ["DFT, for one domain at 0 K, from structures that the learned potential PET-MAD proposed. Each functional has its own relaxations. This quantity wasn't checked against measurements in GaN."], "members": [{"member": "n = 0 (Ga48N48)", "r²SCAN+rVV10": 2.81, "r²SCAN": 2.67, "PBEsol": 2.85, "LDA": 2.82}, {"member": "n = 4 (Ga44In4N48)", "r²SCAN+rVV10": 3.19, "r²SCAN": 3.03, "PBEsol": 3.2, "LDA": 3.16}, {"member": "n = 8 (Ga40In8N48)", "r²SCAN+rVV10": 3.57, "r²SCAN": 3.4, "PBEsol": 3.56, "LDA": 3.51}, {"member": "n = 16 (Ga32In16N48)", "r²SCAN+rVV10": 4.38, "r²SCAN": 4.18, "PBEsol": 4.31, "LDA": 4.23}], "agreement": {"margin": 0.05, "all methods": {"on_each_member's_sign": {"agree": 4, "disagree": 0}, "on_each_pair's_order": {"agree": 6, "disagree": 0}}, "r²SCAN against r²SCAN+rVV10": {"on_each_member's_sign": {"agree": 4, "disagree": 0}, "on_each_pair's_order": {"agree": 6, "disagree": 0}, "mean_difference": -0.168, "mean_absolute_difference_as_percent_of_the_mean_size": 4.8, "mean_absolute_difference_in_changes_between_members_as_percent_of_their_mean_size": 3.7}, "PBEsol against r²SCAN+rVV10": {"on_each_member's_sign": {"agree": 4, "disagree": 0}, "on_each_pair's_order": {"agree": 6, "disagree": 0}, "mean_difference": -0.0075, "mean_absolute_difference_as_percent_of_the_mean_size": 0.9, "mean_absolute_difference_in_changes_between_members_as_percent_of_their_mean_size": 6.9}, "LDA against r²SCAN+rVV10": {"on_each_member's_sign": {"agree": 4, "disagree": 0}, "on_each_pair's_order": {"agree": 6, "disagree": 0}, "mean_difference": -0.0575, "mean_absolute_difference_as_percent_of_the_mean_size": 1.8, "mean_absolute_difference_in_changes_between_members_as_percent_of_their_mean_size": 10.0}}}, {"quantity": "the wurtzite phase's thickness coupling kt², in %", "methods_and_checks": ["DFT, for one domain at 0 K, from structures that the learned potential PET-MAD proposed. Each functional has its own relaxations. This quantity wasn't checked against measurements in GaN."], "members": [{"member": "n = 0 (Ga48N48)", "r²SCAN+rVV10": 2.9, "r²SCAN": 2.6, "PBEsol": 2.7, "LDA": 2.9}, {"member": "n = 4 (Ga44In4N48)", "r²SCAN+rVV10": 3.4, "r²SCAN": 3.0, "PBEsol": 3.0, "LDA": 3.3}, {"member": "n = 8 (Ga40In8N48)", "r²SCAN+rVV10": 3.9, "r²SCAN": 3.5, "PBEsol": 3.4, "LDA": 3.7}, {"member": "n = 16 (Ga32In16N48)", "r²SCAN+rVV10": 4.9, "r²SCAN": 4.4, "PBEsol": 4.2, "LDA": 4.5}], "agreement": {"margin": 0.15, "all methods": {"on_each_member's_sign": {"agree": 4, "disagree": 0}, "on_each_pair's_order": {"agree": 6, "disagree": 0}}, "r²SCAN against r²SCAN+rVV10": {"on_each_member's_sign": {"agree": 4, "disagree": 0}, "on_each_pair's_order": {"agree": 6, "disagree": 0}, "mean_difference": -0.4, "mean_absolute_difference_as_percent_of_the_mean_size": 10.6, "mean_absolute_difference_in_changes_between_members_as_percent_of_their_mean_size": 9.2}, "PBEsol against r²SCAN+rVV10": {"on_each_member's_sign": {"agree": 4, "disagree": 0}, "on_each_pair's_order": {"agree": 6, "disagree": 0}, "mean_difference": -0.45, "mean_absolute_difference_as_percent_of_the_mean_size": 11.9, "mean_absolute_difference_in_changes_between_members_as_percent_of_their_mean_size": 24.6}, "LDA against r²SCAN+rVV10": {"on_each_member's_sign": {"agree": 4, "disagree": 0}, "on_each_pair's_order": {"agree": 6, "disagree": 0}, "mean_difference": -0.175, "mean_absolute_difference_as_percent_of_the_mean_size": 4.6, "mean_absolute_difference_in_changes_between_members_as_percent_of_their_mean_size": 20.0}}}, {"quantity": "the wurtzite phase's C33, in GPa", "methods_and_checks": ["DFT, for one domain at 0 K, from structures that the learned potential PET-MAD proposed. Each functional has its own relaxations. Against measurements, the stiffness of stress-free cells in r²SCAN+rVV10 had errors of −2 to +5% (5 values) in GaN."], "members": [{"member": "n = 0 (Ga48N48)", "r²SCAN+rVV10": 362.0, "r²SCAN": 359.0, "PBEsol": 343.0, "LDA": 367.0}, {"member": "n = 4 (Ga44In4N48)", "r²SCAN+rVV10": 342.0, "r²SCAN": 338.0, "PBEsol": 324.0, "LDA": 347.0}, {"member": "n = 8 (Ga40In8N48)", "r²SCAN+rVV10": 323.0, "r²SCAN": 320.0, "PBEsol": 307.0, "LDA": 329.0}, {"member": "n = 16 (Ga32In16N48)", "r²SCAN+rVV10": 290.0, "r²SCAN": 287.0, "PBEsol": 276.0, "LDA": 296.0}], "agreement": {"margin": 1.5, "all methods": {"on_each_member's_sign": {"agree": 4, "disagree": 0}, "on_each_pair's_order": {"agree": 6, "disagree": 0}}, "r²SCAN against r²SCAN+rVV10": {"on_each_member's_sign": {"agree": 4, "disagree": 0}, "on_each_pair's_order": {"agree": 6, "disagree": 0}, "mean_difference": -3.25, "mean_absolute_difference_as_percent_of_the_mean_size": 1.0, "mean_absolute_difference_in_changes_between_members_as_percent_of_their_mean_size": 1.3}, "PBEsol against r²SCAN+rVV10": {"on_each_member's_sign": {"agree": 4, "disagree": 0}, "on_each_pair's_order": {"agree": 6, "disagree": 0}, "mean_difference": -16.8, "mean_absolute_difference_as_percent_of_the_mean_size": 5.1, "mean_absolute_difference_in_changes_between_members_as_percent_of_their_mean_size": 7.2}, "LDA against r²SCAN+rVV10": {"on_each_member's_sign": {"agree": 4, "disagree": 0}, "on_each_pair's_order": {"agree": 6, "disagree": 0}, "mean_difference": 5.5, "mean_absolute_difference_as_percent_of_the_mean_size": 1.7, "mean_absolute_difference_in_changes_between_members_as_percent_of_their_mean_size": 1.7}}}]}